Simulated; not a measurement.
{"formula": "Zr2MnGe2", "space_group": "P4/mbm", "property": "relaxed structure and formation energy", "method": {"name": "r²SCAN", "program": "dft", "known_error": "On magnetic metals in our tests, it missed measured formation enthalpies by 0.08 eV per atom and volumes by 2% on average. Its competing phases and elements may have used any of our builds. Put on one zero, their energies agreed within 0.13 meV per atom in nine of ten, but about one magnetic run in fifty ended in another state."}, "notes": ["A learned potential took the relaxation's first steps, and DFT finished it. No distortion of lower symmetry was looked for, except any that an order of spins or orbitals brings, so the crystal may be unstable against one.", "The hull is built from a list of measured and predicted phases of these elements, in the same method. Most of those were relaxed by a learned potential and then loosely by DFT, which in a few left the potential's cell as it was.", "In our tests the cohesive energies of 22 transition metals missed by 0.4 eV per atom on average, and a compound carries its elements' errors in proportion.", "The states at the Fermi level are averaged over about 0.1 eV.", "The formation energy is relative to ω-Zr (lower in r²SCAN than its usual form), antiferromagnetic δ-Mn (lower in r²SCAN than its usual form) and diamond Ge.", "Our list of phases has no other structure of this formula, so none was compared.", "r²SCAN can give a metal moments that are too large, or that the real one lacks, and can choose the wrong order."], "caution": "Some of these results are doubtful; see the notes after them.", "values": {"formation_energy_eV_per_atom": -0.703, "energy_above_hull_meV_per_atom": 73, "cohesive_energy_eV_per_atom": 5.18, "band_gap_eV": 0.0, "states_at_fermi_level_per_eV_per_atom": 0.62, "unenhanced_sommerfeld_coefficient_mJ_per_K2_per_mol_of_atoms": 1.47, "density_g_per_cm3": 7.06, "volume_Å3_per_atom": 18.01, "magnetic_order": "ferromagnetic", "kind_of_order_is_decided_in_this_method": false, "net_moment_μB_per_formula_unit": 2.79, "dimensions_of_bonding": 3, "is_polar": false, "nearest_neighbours_Å": {"Ge–Ge": 2.53, "Mn–Ge": 2.64, "Zr–Ge": 2.71}, "neighbours": {"Zr": "6 Ge (2 at 2.71 and 4 at 2.86 Å), 4 Mn at 3.18 Å and 5 Zr (1 at 3.30 and 4 at 3.54 Å)", "Mn": "4 Ge at 2.64 Å and 8 Zr at 3.18 Å [cuboctahedron]", "Ge": "1 Ge at 2.53 Å, 2 Mn at 2.64 Å and 6 Zr (2 at 2.71 and 4 at 2.86 Å)"}, "shortest_distances_of_other_pairs_Å": {"Mn–Mn": 3.93}, "lowest_mixture_of_other_formulas": [{"formula": "ZrMnGe", "space_group": "P-62m", "share_of_atoms": 0.6, "formation_energy_eV_per_atom": -0.711, "structure_is_by_analogy": true}, {"formula": "ZrGe", "space_group": "Pnma", "share_of_atoms": 0.4, "formation_energy_eV_per_atom": -0.875, "structure_is_from": "the Materials Project"}], "energy_above_that_mixture_meV_per_atom": 73}, "structure": {"cell": {"a": 6.765, "c": 3.934}, "sites": [["Zr", "4g", 0.1726, 0.6726, 0], ["Mn", "2b", 0, 0, 0.5], ["Ge", "4h", 0.3679, 0.8679, 0.5]], "relaxed_in": "r²SCAN", "before_relaxation": {"source": "a calculated one from the Alexandria database", "space_group": "P4/mbm", "cell": {"a": 6.688, "c": 3.987}, "sites": [["Zr", "4g", 0.172, 0.672, 0], ["Mn", "2b", 0, 0, 0.5], ["Ge", "4h", 0.3649, 0.8649, 0.5]]}}, "notes_on_the_results": {"notes": ["The magnetic order is undecided, since the lowest states are too close to rank with confidence."]}, "run_times": {"relaxation_and_ground_state": ["The learned potential PET-OMat, first guess at the structure, which DFT may not use (10 atoms): 13 s on 4 vCPUs (Intel Xeon).", "r²SCAN single point, 4 runs (10 atoms, spin-polarised): from 16 s (48 k-points) to 21 s (180 k-points, light settings) on 4 vCPUs (Intel Xeon), summing to 71 s.", "r²SCAN single point, 9 runs (spin-polarised): from 9 s (20 atoms, 90 k-points, light settings) to 54 s (20 atoms, 252 k-points) on 16 vCPUs, summing to 3.5 min.", "r²SCAN relaxation, 4 runs (spin-polarised): from 14 s (10 atoms, 216 k-points, 6 steps) to 44 s (20 atoms, 108 k-points, 5 steps) on 16 vCPUs (Intel Xeon), summing to 1.9 min.", "r²SCAN single point with band energies (10 atoms, 504 k-points, bands at 138 k-points, spin-polarised): 26 s on 16 vCPUs (Intel Xeon).", "Together these used 99 vCPU-minutes."]}}